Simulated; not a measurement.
{"material": "amorphous Ga₀.₇Al₀.₃O₁.₅ on Ge", "family": "amorphous insulators on silicon, germanium and other cubic channels", "design": {"channel": "Ge", "host": "Ga", "guest": "Al", "share": 0.3, "nitrogen": 0}, "what": "one periodic stack of amorphous Ga₀.₇Al₀.₃O₁.₅ and Ge(001), with two interfaces", "formula": "Al18Ga42Ge88O106", "method": "A stack is periodic, with two abrupt interfaces on Ge(001), and has no native oxide, interlayer, hydrogen or fixed charge. The insulator has just enough extra anions to take the electrons of the faces' cut bonds. The insulator was melted and quenched between the faces by the learned potential PET-MAD, with every mass set to 25 u, under restraints that keep the channel whole, its back bonds free of anions, the anions apart and the film unpolarised. Then r²SCAN relaxed it for up to about eight steps at one k-point, with the channel's inner planes held, and lined up the two sides by the potentials at their atoms. The insulator's edges are medians over 6 cells of the glass alone, which PET-MAD quenched and r²SCAN relaxed. They are from PBE0 with 1/ε∞ of exact exchange, in one snapshot of PET-MAD's zero-point and 300 K vibrations. The channel's edges are HSE06's at r²SCAN's lattice, with the valence edge raised as spin–orbit coupling raises r²SCAN's. The code is our DFT code, but for the channel's lattice and spin–orbit shift and the glass's ε∞, which are VASP's.", "check_against_measurements": {"summary": "This method failed its check, against internal photoemission from one group on 12 channels and photoemission from seven groups on silicon. Between channels, a change in the insulator's conduction edge over the channel's valence edge was 0.68 eV off (root mean square), where 0.5 was allowed and predicting no change gives 0.70. A change of insulator was 0.69 eV off for electrons, against 0.64, and 0.87 for holes, against 0.92. Without silica, both were about twice as far off as predicting no change. Against internal photoemission, the conduction edges of insulators other than silica lay 0.5 eV too low on silicon, on average, and 0.5 eV too high on germanium. Barriers for holes were 0.7 eV too high on average, and Al₂O₃'s and HfO₂'s on silicon 0.9 to 2.3 eV too high. Nine of the alloy channels weren't compared, SiGe among them. The channel's gap, which the barrier for electrons subtracts, is unchecked, as are the density, the permittivity and the bonds.", "properties": {}}, "caveats": ["The potential feels no long-range field, and it sets where the ions near the interface end up, and so the interface's dipole. Melting eight pairs again in r²SCAN moved their mean barriers by up to 0.7 eV, and the standard errors leave that out.", "A stack has a gap if r²SCAN gives it over 0.3 eV at its one k-point. The others are averaged in, and the mean is unsound if they are the majority.", "By our own rule, a cell is partly crystallised if its cations' strongest Bragg peak is over half a perfect crystal's. Glassy ones have 0.15 to 0.4 of it, and some lie between.", "The hybrid's gaps of these glasses can miss those of real films by about 2 eV either way. Silica's is 9.9 eV against a measured 8.9 (Afanas'ev and Stesmans, 2000)."], "this_stack": {"electron_barrier_ev": 1.131, "hole_barrier_ev": 3.629, "r2scan_gap_at_one_k_point_ev": 0.942}, "mean_of_all_stacks": {"electron_barrier_ev": 0.744, "hole_barrier_ev": 4.016, "percent_with_a_gap": 100.0}, "partly_crystallised": false, "strongest_bragg_peak_of_the_cations": 0.192, "mean_atom_of_the_channel_faces": {"bonds_to_insulator_anions": 2.062, "bonds_to_insulator_cations": 0.0, "bonds_along_the_face": 0.0, "share_with_under_four_bonds": 0.0}, "largest_force_left_ev_angstrom": 0.145, "quench_ps": 14.7, "structure_from_learned_potential": {"lattice_angstrom": [[11.361, 0.0, 0.0], [0.0, 11.361, 0.0], [0.0, 0.0, 33.468]], "sites_fractional": [["Ge", 0.0475, 0.0131, 0.4309], ["Ge", 0.2637, 0.2643, 0.4197], ["Ge", 0.014, 0.5229, 0.4171], ["Ge", 0.2357, 0.7068, 0.4314], ["Ge", 0.5146, 0.0295, 0.4244], ["Ge", 0.7444, 0.2248, 0.4244], ["Ge", 0.5015, 0.4919, 0.4171], ["Ge", 0.7516, 0.7577, 0.4299], ["Ge", 0.1268, 0.3799, 0.3793], ["Ge", 0.3819, 0.131, 0.3791], ["Ge", 0.1428, 0.868, 0.3871], ["Ge", 0.3753, 0.6276, 0.381], ["Ge", 0.6458, 0.3743, 0.3809], ["Ge", 0.892, 0.1138, 0.3864], ["Ge", 0.6244, 0.8777, 0.386], ["Ge", 0.8784, 0.6468, 0.3812], ["Ge", 0.0001, 0.2485, 0.3409], ["Ge", 0.2544, 0.9992, 0.3411], ["Ge", 0.009, 0.7613, 0.3402], ["Ge", 0.2535, 0.5019, 0.3383], ["Ge", 0.5081, 0.2572, 0.339], ["Ge", 0.753, 0.9991, 0.3424], ["Ge", 0.5024, 0.7557, 0.3411], ["Ge", 0.7601, 0.5094, 0.3401], ["Ge", 0.125, 0.125, 0.297], ["Ge", 0.375, 0.375, 0.297], ["Ge", 0.125, 0.625, 0.297], ["Ge", 0.375, 0.875, 0.297], ["Ge", 0.625, 0.125, 0.297], ["Ge", 0.875, 0.375, 0.297], ["Ge", 0.625, 0.625, 0.297], ["Ge", 0.875, 0.875, 0.297], ["Ge", 0.0, 0.0, 0.2546], ["Ge", 0.25, 0.25, 0.2546], ["Ge", 0.0, 0.5, 0.2546], ["Ge", 0.25, 0.75, 0.2546], ["Ge", 0.5, 0.0, 0.2546], ["Ge", 0.75, 0.25, 0.2546], ["Ge", 0.5, 0.5, 0.2546], ["Ge", 0.75, 0.75, 0.2546], ["Ge", 0.125, 0.375, 0.2122], ["Ge", 0.375, 0.125, 0.2122], ["Ge", 0.125, 0.875, 0.2122], ["Ge", 0.375, 0.625, 0.2122], ["Ge", 0.625, 0.375, 0.2122], ["Ge", 0.875, 0.125, 0.2122], ["Ge", 0.625, 0.875, 0.2122], ["Ge", 0.875, 0.625, 0.2122], ["Ge", 0.0, 0.25, 0.1697], ["Ge", 0.25, 0.0, 0.1697], ["Ge", 0.0, 0.75, 0.1697], ["Ge", 0.25, 0.5, 0.1697], ["Ge", 0.5, 0.25, 0.1697], ["Ge", 0.75, 0.0, 0.1697], ["Ge", 0.5, 0.75, 0.1697], ["Ge", 0.75, 0.5, 0.1697], ["Ge", 0.125, 0.125, 0.1273], ["Ge", 0.375, 0.375, 0.1273], ["Ge", 0.125, 0.625, 0.1273], ["Ge", 0.375, 0.875, 0.1273], ["Ge", 0.625, 0.125, 0.1273], ["Ge", 0.875, 0.375, 0.1273], ["Ge", 0.625, 0.625, 0.1273], ["Ge", 0.875, 0.875, 0.1273], ["Ge", 0.0035, 0.0012, 0.083], ["Ge", 0.2466, 0.2514, 0.0839], ["Ge", 0.006, 0.4999, 0.0843], ["Ge", 0.2502, 0.7485, 0.0853], ["Ge", 0.5035, 0.0037, 0.0836], ["Ge", 0.7532, 0.244, 0.0842], ["Ge", 0.5053, 0.499, 0.0855], ["Ge", 0.7542, 0.7472, 0.0854], ["Ge", 0.1314, 0.3818, 0.0398], ["Ge", 0.377, 0.1337, 0.042], ["Ge", 0.1344, 0.8762, 0.0415], ["Ge", 0.379, 0.6246, 0.0453], ["Ge", 0.633, 0.3759, 0.0443], ["Ge", 0.8847, 0.1299, 0.0394], ["Ge", 0.6462, 0.8846, 0.0439], ["Ge", 0.8805, 0.6241, 0.0433], ["Ge", 0.9811, 0.2852, 0.9978], ["Ge", 0.276, 0.9884, 0.0], ["Ge", 0.9953, 0.76, 0.0013], ["Ge", 0.2845, 0.4857, 0.9993], ["Ge", 0.4918, 0.2749, 0.0023], ["Ge", 0.7925, 0.9772, 0.9962], ["Ge", 0.4931, 0.7756, 0.0109], ["Ge", 0.768, 0.4873, 0.0015], ["O", 0.5127, 0.2564, 0.5032], ["O", 0.9866, 0.3898, 0.6255], ["O", 0.1282, 0.0212, 0.7277], ["O", 0.3973, 0.6413, 0.6662], ["Ga", 0.4704, 0.8261, 0.7524], ["Ga", 0.2638, 0.4554, 0.5709], ["O", 0.1786, 0.3211, 0.5677], ["Ga", 0.0615, 0.7207, 0.6884], ["Al", 0.6247, 0.5883, 0.4989], ["O", 0.1555, 0.1251, 0.4428], ["O", 0.4242, 0.2066, 0.697], ["O", 0.0754, 0.8436, 0.8935], ["O", 0.219, 0.027, 0.952], ["O", 0.2303, 0.2075, 0.6375], ["Ga", 0.6412, 0.6686, 0.9275], ["Al", 0.1439, 0.6774, 0.7681], ["Ga", 0.7734, 0.6906, 0.8609], ["O", 0.0727, 0.5987, 0.8091], ["O", 0.6243, 0.1488, 0.8839], ["O", 0.7234, 0.2346, 0.5526], ["Ga", 0.2845, 0.8958, 0.8193], ["Al", 0.8509, 0.686, 0.564], ["Ga", 0.5708, 0.1823, 0.7208], ["Ga", 0.0898, 0.6935, 0.5705], ["Al", 0.3505, 0.3271, 0.8769], ["Ga", 0.3519, 0.6286, 0.5177], ["Ga", 0.2457, 0.1658, 0.5857], ["Ga", 0.7336, 0.0814, 0.5602], ["Ga", 0.5378, 0.9953, 0.5986], ["O", 0.4023, 0.1958, 0.8484], ["Ga", 0.3699, 0.1724, 0.7959], ["Al", 0.9922, 0.0938, 0.856], ["O", 0.0476, 0.1819, 0.5232], ["O", 0.6728, 0.3425, 0.8264], ["O", 0.5229, 0.6729, 0.7475], ["Al", 0.8936, 0.0301, 0.7934], ["O", 0.7626, 0.7757, 0.5956], ["Al", 0.4386, 0.8436, 0.9289], ["O", 0.5668, 0.207, 0.9645], ["O", 0.0114, 0.6443, 0.7352], ["O", 0.2693, 0.041, 0.7959], ["O", 0.4193, 0.0946, 0.6099], ["O", 0.3053, 0.1246, 0.5341], ["Ga", 0.7653, 0.0886, 0.6609], ["O", 0.396, 0.3717, 0.4265], ["O", 0.2502, 0.3815, 0.8422], ["Ga", 0.4861, 0.5082, 0.6391], ["O", 0.2578, 0.235, 0.7607], ["Ga", 0.0133, 0.3341, 0.569], ["Ga", 0.6175, 0.0341, 0.7931], ["O", 0.9433, 0.1967, 0.5915], ["Al", 0.9593, 0.5381, 0.6431], ["Ga", 0.2018, 0.5241, 0.8318], ["O", 0.8732, 0.001, 0.5442], ["O", 0.1187, 0.6083, 0.445], ["Ga", 0.5406, 0.8083, 0.8407], ["O", 0.0634, 0.8794, 0.6703], ["Ga", 0.7428, 0.2052, 0.8503], ["O", 0.6836, 0.5697, 0.8828], ["Ga", 0.7355, 0.8916, 0.7223], ["O", 0.5812, 0.4167, 0.6657], ["O", 0.2371, 0.5498, 0.9557], ["O", 0.668, 0.6485, 0.4524], ["Ga", 0.4609, 0.0992, 0.5141], ["Al", 0.6147, 0.0969, 0.9334], ["O", 0.0249, 0.1235, 0.7982], ["O", 0.4671, 0.4216, 0.8843], ["Ga", 0.6063, 0.7187, 0.5716], ["Ga", 0.9786, 0.9926, 0.7011], ["O", 0.1548, 0.8077, 0.8052], ["O", 0.9297, 0.69, 0.8683], ["O", 0.7655, 0.7734, 0.9111], ["Al", 0.9268, 0.2519, 0.6405], ["O", 0.3686, 0.4634, 0.5289], ["O", 0.6914, 0.5718, 0.968], ["O", 0.2105, 0.601, 0.5506], ["O", 0.8787, 0.9686, 0.7457], ["O", 0.8278, 0.9256, 0.6744], ["O", 0.1156, 0.0764, 0.8873], ["O", 0.1131, 0.5907, 0.6572], ["O", 0.2634, 0.2895, 0.474], ["Ga", 0.7835, 0.7871, 0.649], ["Al", 0.2335, 0.9096, 0.7098], ["O", 0.5773, 0.6209, 0.6151], ["Ga", 0.5122, 0.7445, 0.6487], ["Ga", 0.1832, 0.1644, 0.4972], ["O", 0.5021, 0.5089, 0.4705], ["O", 0.6804, 0.7432, 0.8194], ["Ga", 0.9175, 0.884, 0.5046], ["O", 0.2794, 0.5902, 0.7838], ["Al", 0.1533, 0.1124, 0.7696], ["Ga", 0.59, 0.4613, 0.856], ["O", 0.9007, 0.6831, 0.667], ["O", 0.332, 0.4767, 0.6202], ["O", 0.3065, 0.725, 0.4773], ["O", 0.4938, 0.9945, 0.9228], ["O", 0.3985, 0.3889, 0.9849], ["O", 0.7558, 0.1083, 0.8018], ["Ga", 0.3448, 0.1171, 0.6587], ["O", 0.2742, 0.9661, 0.661], ["O", 0.4143, 0.8034, 0.8052], ["Ga", 0.3448, 0.3309, 0.7248], ["O", 0.4363, 0.013, 0.4692], ["O", 0.8446, 0.479, 0.6829], ["O", 0.3198, 0.951, 0.8703], ["O", 0.1246, 0.037, 0.5858], ["O", 0.3999, 0.8928, 0.9901], ["Al", 0.9975, 0.0866, 0.5599], ["O", 0.6381, 0.8008, 0.6761], ["O", 0.6325, 0.124, 0.4393], ["O", 0.0397, 0.958, 0.4801], ["O", 0.5167, 0.1475, 0.7726], ["O", 0.8903, 0.2015, 0.8679], ["Al", 0.6616, 0.2956, 0.5115], ["O", 0.1764, 0.7887, 0.6002], ["O", 0.6943, 0.0387, 0.6127], ["O", 0.9234, 0.9637, 0.8389], ["O", 0.2823, 0.8116, 0.9292], ["O", 0.7251, 0.6588, 0.5353], ["O", 0.5651, 0.5401, 0.8058], ["Ga", 0.074, 0.7292, 0.847], ["Ga", 0.1921, 0.676, 0.9274], ["Ga", 0.8556, 0.6006, 0.7236], ["O", 0.3759, 0.9235, 0.7278], ["O", 0.2931, 0.2612, 0.9193], ["O", 0.6768, 0.3065, 0.729], ["Al", 0.2639, 0.5483, 0.6638], ["O", 0.9654, 0.7597, 0.5371], ["O", 0.9373, 0.1227, 0.6707], ["Ga", 0.8562, 0.4091, 0.4936], ["Al", 0.1968, 0.9396, 0.9055], ["O", 0.9507, 0.4354, 0.5346], ["Ga", 0.9313, 0.7882, 0.9161], ["O", 0.7449, 0.5241, 0.76], ["O", 0.7776, 0.2642, 0.475], ["Ga", 0.4297, 0.5527, 0.7719], ["O", 0.2759, 0.4532, 0.703], ["O", 0.5482, 0.9716, 0.8373], ["O", 0.5171, 0.7592, 0.8908], ["O", 0.0351, 0.7017, 0.9529], ["O", 0.1886, 0.6361, 0.8744], ["O", 0.4641, 0.3966, 0.7578], ["Ga", 0.4064, 0.3713, 0.4854], ["O", 0.5773, 0.0265, 0.5446], ["O", 0.6603, 0.063, 0.7015], ["O", 0.916, 0.4404, 0.4455], ["O", 0.7364, 0.0244, 0.9516], ["O", 0.6962, 0.4467, 0.507], ["Ga", 0.6401, 0.3988, 0.7742], ["O", 0.0379, 0.2176, 0.9562], ["O", 0.5081, 0.6669, 0.5291], ["O", 0.874, 0.3885, 0.9802], ["O", 0.9576, 0.6116, 0.5937], ["Ga", 0.1566, 0.9251, 0.6247], ["Al", 0.7201, 0.378, 0.6821], ["Ga", 0.1658, 0.1788, 0.9277], ["O", 0.5272, 0.7435, 0.9603], ["O", 0.7675, 0.7339, 0.7401], ["Ga", 0.4626, 0.063, 0.8731], ["O", 0.8139, 0.8534, 0.4652], ["O", 0.5134, 0.8356, 0.601], ["O", 0.9007, 0.869, 0.9764], ["Al", 0.6653, 0.6558, 0.7732], ["O", 0.6152, 0.9052, 0.7602], ["O", 0.1932, 0.7611, 0.7228], ["O", 0.7752, 0.2595, 0.6531]]}, "structure_after_r2scan": {"lattice_angstrom": [[11.361, 0.0, 0.0], [0.0, 11.361, 0.0], [0.0, 0.0, 33.468]], "sites_fractional": [["Ge", 0.0337, 0.0054, 0.4289], ["Ge", 0.254, 0.2614, 0.4179], ["Ge", 0.0049, 0.5174, 0.4163], ["Ge", 0.2262, 0.7022, 0.4296], ["Ge", 0.5051, 0.0245, 0.4227], ["Ge", 0.7342, 0.2185, 0.4227], ["Ge", 0.4903, 0.4849, 0.4161], ["Ge", 0.7349, 0.7465, 0.4283], ["Ge", 0.118, 0.3759, 0.3786], ["Ge", 0.3734, 0.1273, 0.3784], ["Ge", 0.1343, 0.8637, 0.3865], ["Ge", 0.3692, 0.6233, 0.3807], ["Ge", 0.6385, 0.3715, 0.3813], ["Ge", 0.8836, 0.1105, 0.3858], ["Ge", 0.6159, 0.873, 0.3853], ["Ge", 0.8714, 0.6428, 0.3812], ["Ge", 0.995, 0.2437, 0.3398], ["Ge", 0.2488, 0.9948, 0.3401], ["Ge", 0.0037, 0.7562, 0.3394], ["Ge", 0.2486, 0.4974, 0.3378], ["Ge", 0.5033, 0.2535, 0.3386], ["Ge", 0.7479, 0.995, 0.3416], ["Ge", 0.4973, 0.7508, 0.34], ["Ge", 0.7552, 0.5051, 0.3397], ["Ge", 0.125, 0.125, 0.297], ["Ge", 0.375, 0.375, 0.297], ["Ge", 0.125, 0.625, 0.297], ["Ge", 0.375, 0.875, 0.297], ["Ge", 0.625, 0.125, 0.297], ["Ge", 0.875, 0.375, 0.297], ["Ge", 0.625, 0.625, 0.297], ["Ge", 0.875, 0.875, 0.297], ["Ge", 0.0, 0.0, 0.2546], ["Ge", 0.25, 0.25, 0.2546], ["Ge", 0.0, 0.5, 0.2546], ["Ge", 0.25, 0.75, 0.2546], ["Ge", 0.5, 0.0, 0.2546], ["Ge", 0.75, 0.25, 0.2546], ["Ge", 0.5, 0.5, 0.2546], ["Ge", 0.75, 0.75, 0.2546], ["Ge", 0.125, 0.375, 0.2122], ["Ge", 0.375, 0.125, 0.2122], ["Ge", 0.125, 0.875, 0.2122], ["Ge", 0.375, 0.625, 0.2122], ["Ge", 0.625, 0.375, 0.2122], ["Ge", 0.875, 0.125, 0.2122], ["Ge", 0.625, 0.875, 0.2122], ["Ge", 0.875, 0.625, 0.2122], ["Ge", 0.0, 0.25, 0.1697], ["Ge", 0.25, 0.0, 0.1697], ["Ge", 0.0, 0.75, 0.1697], ["Ge", 0.25, 0.5, 0.1697], ["Ge", 0.5, 0.25, 0.1697], ["Ge", 0.75, 0.0, 0.1697], ["Ge", 0.5, 0.75, 0.1697], ["Ge", 0.75, 0.5, 0.1697], ["Ge", 0.125, 0.125, 0.1273], ["Ge", 0.375, 0.375, 0.1273], ["Ge", 0.125, 0.625, 0.1273], ["Ge", 0.375, 0.875, 0.1273], ["Ge", 0.625, 0.125, 0.1273], ["Ge", 0.875, 0.375, 0.1273], ["Ge", 0.625, 0.625, 0.1273], ["Ge", 0.875, 0.875, 0.1273], ["Ge", 0.0, 0.002, 0.0832], ["Ge", 0.2444, 0.2514, 0.084], ["Ge", 0.0031, 0.5014, 0.0844], ["Ge", 0.247, 0.7498, 0.0853], ["Ge", 0.5, 0.0046, 0.0836], ["Ge", 0.7495, 0.2452, 0.0843], ["Ge", 0.5025, 0.4999, 0.0857], ["Ge", 0.7503, 0.7496, 0.0857], ["Ge", 0.1251, 0.3793, 0.0397], ["Ge", 0.3701, 0.1307, 0.041], ["Ge", 0.1254, 0.8733, 0.0406], ["Ge", 0.3714, 0.6215, 0.045], ["Ge", 0.6247, 0.3732, 0.0438], ["Ge", 0.8761, 0.1263, 0.039], ["Ge", 0.6366, 0.8814, 0.0428], ["Ge", 0.8719, 0.6227, 0.0434], ["Ge", 0.9716, 0.2822, 0.9986], ["Ge", 0.2646, 0.985, 0.9992], ["Ge", 0.9823, 0.7587, 0.0009], ["Ge", 0.2761, 0.4833, 0.999], ["Ge", 0.4823, 0.2725, 0.0016], ["Ge", 0.7785, 0.9753, 0.9951], ["Ge", 0.4816, 0.7726, 0.0107], ["Ge", 0.7594, 0.4859, 0.0021], ["O", 0.4952, 0.2487, 0.5017], ["O", 0.9594, 0.3787, 0.6242], ["O", 0.0998, 0.0119, 0.7263], ["O", 0.3692, 0.6315, 0.664], ["Ga", 0.4424, 0.817, 0.7513], ["Ga", 0.2397, 0.4456, 0.5684], ["O", 0.1558, 0.3105, 0.567], ["Ga", 0.0334, 0.7106, 0.6873], ["Al", 0.6058, 0.579, 0.4969], ["O", 0.1419, 0.1152, 0.4415], ["O", 0.3956, 0.1966, 0.6955], ["O", 0.053, 0.837, 0.8928], ["O", 0.2018, 0.0206, 0.9513], ["O", 0.2025, 0.1926, 0.6357], ["Ga", 0.6223, 0.6596, 0.9277], ["Al", 0.1154, 0.6688, 0.7673], ["Ga", 0.7486, 0.6866, 0.8604], ["O", 0.0456, 0.591, 0.8086], ["O", 0.6008, 0.1401, 0.8821], ["O", 0.7022, 0.2228, 0.5507], ["Ga", 0.2579, 0.8877, 0.8184], ["Al", 0.8277, 0.677, 0.5626], ["Ga", 0.5426, 0.1735, 0.719], ["Ga", 0.0656, 0.6825, 0.569], ["Al", 0.326, 0.3187, 0.875], ["Ga", 0.3312, 0.6197, 0.516], ["Ga", 0.2226, 0.1539, 0.5836], ["Ga", 0.7114, 0.0698, 0.5584], ["Ga", 0.5135, 0.9852, 0.5966], ["O", 0.3768, 0.1869, 0.8468], ["Ga", 0.3425, 0.1632, 0.7944], ["Al", 0.9669, 0.0847, 0.8551], ["O", 0.0283, 0.1734, 0.5215], ["O", 0.6477, 0.3349, 0.8247], ["O", 0.495, 0.6639, 0.7462], ["Al", 0.867, 0.0208, 0.7924], ["O", 0.7375, 0.7641, 0.5946], ["Al", 0.4187, 0.8366, 0.9295], ["O", 0.5517, 0.2031, 0.9627], ["O", 0.9827, 0.6349, 0.7345], ["O", 0.2422, 0.0321, 0.7943], ["O", 0.3956, 0.0841, 0.609], ["O", 0.2858, 0.1177, 0.5321], ["Ga", 0.7372, 0.0784, 0.6592], ["O", 0.3862, 0.3621, 0.4251], ["O", 0.2244, 0.3734, 0.8405], ["Ga", 0.4584, 0.4979, 0.6371], ["O", 0.2299, 0.2258, 0.7592], ["Ga", 0.9906, 0.3226, 0.5679], ["Ga", 0.5904, 0.0254, 0.7914], ["O", 0.9211, 0.1839, 0.5899], ["Al", 0.9329, 0.5273, 0.6417], ["Ga", 0.1747, 0.5162, 0.831], ["O", 0.8514, 0.9902, 0.5424], ["O", 0.1128, 0.6001, 0.4433], ["Ga", 0.5134, 0.8001, 0.8399], ["O", 0.0342, 0.8694, 0.6687], ["Ga", 0.7177, 0.1976, 0.8484], ["O", 0.6585, 0.5639, 0.8815], ["Ga", 0.7085, 0.8804, 0.7214], ["O", 0.5533, 0.407, 0.6641], ["O", 0.2247, 0.5457, 0.9555], ["O", 0.6491, 0.6349, 0.4494], ["Ga", 0.4409, 0.0923, 0.512], ["Al", 0.5945, 0.0897, 0.932], ["O", 0.9984, 0.1133, 0.7971], ["O", 0.4423, 0.4137, 0.8819], ["Ga", 0.5831, 0.7082, 0.5699], ["Ga", 0.9501, 0.9824, 0.6995], ["O", 0.1282, 0.7996, 0.8042], ["O", 0.905, 0.6844, 0.8679], ["O", 0.7436, 0.7666, 0.9109], ["Al", 0.8991, 0.2408, 0.6385], ["O", 0.3473, 0.4545, 0.5276], ["O", 0.6808, 0.5638, 0.9669], ["O", 0.1877, 0.5919, 0.5489], ["O", 0.8515, 0.9583, 0.7447], ["O", 0.799, 0.9149, 0.6735], ["O", 0.0902, 0.0681, 0.8869], ["O", 0.0853, 0.5793, 0.6566], ["O", 0.2459, 0.2846, 0.4724], ["Ga", 0.7559, 0.7762, 0.648], ["Al", 0.2052, 0.9003, 0.7089], ["O", 0.5502, 0.61, 0.6131], ["Ga", 0.4851, 0.7335, 0.6464], ["Ga", 0.1643, 0.1588, 0.4949], ["O", 0.483, 0.5016, 0.4696], ["O", 0.6535, 0.7345, 0.8184], ["Ga", 0.8966, 0.8742, 0.5026], ["O", 0.2514, 0.5808, 0.7824], ["Al", 0.1262, 0.1029, 0.7682], ["Ga", 0.5661, 0.455, 0.8545], ["O", 0.8731, 0.6726, 0.666], ["O", 0.3052, 0.4653, 0.6184], ["O", 0.292, 0.7205, 0.4765], ["O", 0.4723, 0.9881, 0.9218], ["O", 0.39, 0.3871, 0.984], ["O", 0.729, 0.099, 0.8003], ["Ga", 0.3182, 0.105, 0.6573], ["O", 0.2465, 0.9542, 0.6599], ["O", 0.3873, 0.7945, 0.8043], ["Ga", 0.3172, 0.3211, 0.7232], ["O", 0.4227, 0.0074, 0.4668], ["O", 0.8168, 0.4685, 0.6813], ["O", 0.2942, 0.9452, 0.8688], ["O", 0.1023, 0.0239, 0.5831], ["O", 0.3859, 0.8863, 0.9882], ["Al", 0.976, 0.0763, 0.5572], ["O", 0.6105, 0.7878, 0.6745], ["O", 0.6218, 0.1194, 0.438], ["O", 0.0171, 0.9484, 0.4777], ["O", 0.4893, 0.1386, 0.7709], ["O", 0.8655, 0.1941, 0.8658], ["Al", 0.6453, 0.2861, 0.5092], ["O", 0.1498, 0.7755, 0.6004], ["O", 0.6704, 0.0273, 0.6109], ["O", 0.8958, 0.9557, 0.8382], ["O", 0.2618, 0.8053, 0.9283], ["O", 0.7036, 0.6484, 0.5337], ["O", 0.5376, 0.5317, 0.8042], ["Ga", 0.0492, 0.7219, 0.8466], ["Ga", 0.1732, 0.6685, 0.9269], ["Ga", 0.8272, 0.5905, 0.7222], ["O", 0.3472, 0.9146, 0.7272], ["O", 0.2705, 0.2537, 0.9177], ["O", 0.649, 0.2972, 0.7271], ["Al", 0.2366, 0.5377, 0.6618], ["O", 0.943, 0.7507, 0.536], ["O", 0.9086, 0.1131, 0.6695], ["Ga", 0.8395, 0.4017, 0.4919], ["Al", 0.1748, 0.9323, 0.905], ["O", 0.9283, 0.4261, 0.5345], ["Ga", 0.9101, 0.7807, 0.9163], ["O", 0.717, 0.5148, 0.7587], ["O", 0.7653, 0.2568, 0.4737], ["Ga", 0.4015, 0.5438, 0.7703], ["O", 0.249, 0.443, 0.7011], ["O", 0.5215, 0.9633, 0.8355], ["O", 0.4933, 0.7541, 0.8902], ["O", 0.0174, 0.6952, 0.9527], ["O", 0.1641, 0.6279, 0.8738], ["O", 0.4367, 0.388, 0.7559], ["Ga", 0.3899, 0.3644, 0.4839], ["O", 0.5543, 0.0168, 0.5431], ["O", 0.6307, 0.0542, 0.6994], ["O", 0.9058, 0.4381, 0.4454], ["O", 0.7168, 0.0177, 0.9507], ["O", 0.6781, 0.4375, 0.5048], ["Ga", 0.6129, 0.3893, 0.7724], ["O", 0.0192, 0.2122, 0.9559], ["O", 0.4874, 0.6558, 0.5277], ["O", 0.8656, 0.3867, 0.9815], ["O", 0.9328, 0.6021, 0.5927], ["Ga", 0.1298, 0.9141, 0.6233], ["Al", 0.6925, 0.3678, 0.68], ["Ga", 0.1442, 0.1702, 0.9269], ["O", 0.5099, 0.7352, 0.96], ["O", 0.7393, 0.7238, 0.7391], ["Ga", 0.4387, 0.0552, 0.8721], ["O", 0.7859, 0.8398, 0.4664], ["O", 0.4886, 0.8256, 0.5991], ["O", 0.8852, 0.8647, 0.9753], ["Al", 0.6371, 0.6462, 0.7723], ["O", 0.587, 0.8966, 0.7585], ["O", 0.1639, 0.7526, 0.7219], ["O", 0.7472, 0.2495, 0.6509]]}, "definitions": "The barrier for holes is the channel's valence edge less the insulator's, and that for electrons is the insulator's conduction edge less the channel's. By our own rule, the glass's valence edge passes over one filled level for every 20 anions, which in oxides usually puts it 0.2 to 0.7 eV under the highest, and with nitrogen can put it further. Its conduction edge passes over up to as many empty levels that are spread over fewer than ten atoms.", "run_times": ["r²SCAN and HSE06 on the channel's crystal in our DFT code (8 atoms): 44 s on 16 vCPUs (Intel Xeon).", "melt, quench and vibrations of the glass with PET-MAD, 6 runs (125 atoms): 1,262 to 3,240 s each on 4 vCPUs (AMD EPYC, Intel Xeon).", "r²SCAN relaxation of the glass in our DFT code, 6 runs (125 atoms): 113 to 561 s each on 16 vCPUs (AMD EPYC, Intel Xeon).", "levels of the glass in our DFT code, once with HSE06 and twice with dielectric-dependent PBE0, 6 runs (125 atoms): 274 to 1,217 s each on 16 vCPUs (AMD EPYC, Intel Xeon).", "melt and quench of the insulator on the channel with PET-MAD, 10 runs (254 atoms): 747 to 1,841 s each on 16 vCPUs (AMD EPYC, Intel Xeon).", "r²SCAN relaxation of the stack in our DFT code, 10 runs (254 atoms): 224 to 431 s each on 16 vCPUs (AMD EPYC, Intel Xeon)."]}